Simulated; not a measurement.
{"series": "The ions of ZrF₂₋ₙClₙ, in the gas", "what_changes": "the number of F ligands that Cl replaces, n", "about": "These values are gathered from the members' own records, and the series may have further members that aren't given here. A pair of members is compared in the methods that have both. The methods disagree on it if two put it in opposite orders, each by more than any stated margin, and it's otherwise too close to tell if one is within that margin. Signs are counted likewise. A percentage is null where the mean size is within the margin. Agreement between methods doesn't show that they're right.", "quantities": [{"quantity": "the vertical ionisation energy, in eV", "methods_and_checks": ["Single points in PySCF, in a triple-zeta basis with diffuse functions (quadruple zeta for CCSD(T)), on ωB97X-D3(BJ) structures, with a shared spin–orbit shift and, unless the value is vertical, zero-point energy. A member may never have been made. The check that follows covers only the members that are marked as within it. On 24 measured vertical ionisation energies of transition metals' compounds (d⁰ and d¹⁰ halides and oxides, metallocenes and two carbonyls), ωB97M-V is off by a mean of 0.22 eV (2.3%), which passes the limit of 5% that was set beforehand, as do its trends."], "members": [{"member": "ZrFCl", "note": "It's within the check. The lowest state of ZrFCl⁺ at the neutral's structure differs from the neutral's by more than one electron's orbital, so a spectrum's first strong band may be another's.", "ωB97M-V": 7.29, "PBE0-D3(BJ)": 7.44, "r²SCAN-D4": 7.46, "B2GP-PLYP-D3(BJ)": 7.39, "CCSD(T)": 7.42}, {"member": "ZrCl2", "note": "It's within the check. The lowest state of ZrCl2⁺ at the neutral's structure differs from the neutral's by more than one electron's orbital, so a spectrum's first strong band may be another's.", "ωB97M-V": 7.42, "PBE0-D3(BJ)": 7.54, "r²SCAN-D4": 7.58, "B2GP-PLYP-D3(BJ)": 7.51, "CCSD(T)": 7.57}], "agreement": {"margin": 0.05, "all methods": {"on_each_member's_sign": {"agree": 2, "disagree": 0}, "on_each_pair's_order": {"agree": 1, "disagree": 0}}, "PBE0-D3(BJ) against ωB97M-V": {"on_each_member's_sign": {"agree": 2, "disagree": 0}, "on_each_pair's_order": {"agree": 1, "disagree": 0}, "mean_difference": 0.135, "mean_absolute_difference_as_percent_of_the_mean_size": 1.8, "mean_absolute_difference_in_changes_between_members_as_percent_of_their_mean_size": 23.1}, "r²SCAN-D4 against ωB97M-V": {"on_each_member's_sign": {"agree": 2, "disagree": 0}, "on_each_pair's_order": {"agree": 1, "disagree": 0}, "mean_difference": 0.165, "mean_absolute_difference_as_percent_of_the_mean_size": 2.2, "mean_absolute_difference_in_changes_between_members_as_percent_of_their_mean_size": 7.7}, "B2GP-PLYP-D3(BJ) against ωB97M-V": {"on_each_member's_sign": {"agree": 2, "disagree": 0}, "on_each_pair's_order": {"agree": 1, "disagree": 0}, "mean_difference": 0.095, "mean_absolute_difference_as_percent_of_the_mean_size": 1.3, "mean_absolute_difference_in_changes_between_members_as_percent_of_their_mean_size": 7.7}, "CCSD(T) against ωB97M-V": {"on_each_member's_sign": {"agree": 2, "disagree": 0}, "on_each_pair's_order": {"agree": 1, "disagree": 0}, "mean_difference": 0.14, "mean_absolute_difference_as_percent_of_the_mean_size": 1.9, "mean_absolute_difference_in_changes_between_members_as_percent_of_their_mean_size": 15.4}}}, {"quantity": "the adiabatic ionisation energy, in eV", "methods_and_checks": ["Single points in PySCF, in a triple-zeta basis with diffuse functions (quadruple zeta for CCSD(T)), on ωB97X-D3(BJ) structures, with a shared spin–orbit shift and, unless the value is vertical, zero-point energy. A member may never have been made. Each ion has the lowest form that any start reached. Other isomers weren't searched for, and may lie lower. The check that follows covers only the members that are marked as within it. On 23 measured adiabatic ionisation energies of transition metals' compounds (small oxides, carbonyls, Cp compounds and three monofluorides), ωB97M-V is off by a mean of 0.22 eV (2.9%), which passes the limit of 5% that was set beforehand, as do its trends."], "members": [{"member": "ZrFCl", "ωB97M-V": 7.15, "PBE0-D3(BJ)": 7.22, "r²SCAN-D4": 7.2, "B2GP-PLYP-D3(BJ)": 7.21, "CCSD(T)": 7.23}, {"member": "ZrCl2", "ωB97M-V": 7.2, "PBE0-D3(BJ)": 7.22, "r²SCAN-D4": 7.2, "B2GP-PLYP-D3(BJ)": 7.23, "CCSD(T)": 7.26}], "agreement": {"margin": 0.05, "all methods": {"on_each_member's_sign": {"agree": 2, "disagree": 0}, "on_each_pair's_order": {"agree": 0, "disagree": 0, "too_close_to_tell": 1}}, "PBE0-D3(BJ) against ωB97M-V": {"on_each_member's_sign": {"agree": 2, "disagree": 0}, "on_each_pair's_order": {"agree": 0, "disagree": 0, "too_close_to_tell": 1}, "mean_difference": 0.045, "mean_absolute_difference_as_percent_of_the_mean_size": 0.6, "mean_absolute_difference_in_changes_between_members_as_percent_of_their_mean_size": null}, "r²SCAN-D4 against ωB97M-V": {"on_each_member's_sign": {"agree": 2, "disagree": 0}, "on_each_pair's_order": {"agree": 0, "disagree": 0, "too_close_to_tell": 1}, "mean_difference": 0.025, "mean_absolute_difference_as_percent_of_the_mean_size": 0.3, "mean_absolute_difference_in_changes_between_members_as_percent_of_their_mean_size": null}, "B2GP-PLYP-D3(BJ) against ωB97M-V": {"on_each_member's_sign": {"agree": 2, "disagree": 0}, "on_each_pair's_order": {"agree": 0, "disagree": 0, "too_close_to_tell": 1}, "mean_difference": 0.045, "mean_absolute_difference_as_percent_of_the_mean_size": 0.6, "mean_absolute_difference_in_changes_between_members_as_percent_of_their_mean_size": null}, "CCSD(T) against ωB97M-V": {"on_each_member's_sign": {"agree": 2, "disagree": 0}, "on_each_pair's_order": {"agree": 0, "disagree": 0, "too_close_to_tell": 1}, "mean_difference": 0.07, "mean_absolute_difference_as_percent_of_the_mean_size": 1.0, "mean_absolute_difference_in_changes_between_members_as_percent_of_their_mean_size": null}}}, {"quantity": "the adiabatic electron affinity, in eV", "methods_and_checks": ["Single points in PySCF, in a triple-zeta basis with diffuse functions (quadruple zeta for CCSD(T)), on ωB97X-D3(BJ) structures, with a shared spin–orbit shift and, unless the value is vertical, zero-point energy. A member may never have been made. Each ion has the lowest form that any start reached. Other isomers weren't searched for, and may lie lower. The check that follows covers only the members that are marked as within it. On 36 measured adiabatic electron affinities of transition metals' compounds (mostly oxides and carbonyls, with only two halides), ωB97M-V is off by a mean of 0.20 eV (9.8%), which passes the limit of 12% that was set beforehand, as do its trends."], "members": [{"member": "ZrFCl", "note": "The methods disagree on the spin of ZrFCl⁻: the quartet is lower in r²SCAN-D4, by up to 0.04 eV. The relaxed ZrFCl⁻ is taken as the doublet in every method. In r²SCAN-D4 the vertical affinity is above the adiabatic one, by up to 0.11 eV in electronic energy, which a method's own lowest structures and states couldn't give. These are single points on ωB97X-D3(BJ)'s, so at least one of the two values is poor there.", "ωB97M-V": 1.35, "PBE0-D3(BJ)": 1.09, "r²SCAN-D4": 0.96, "B2GP-PLYP-D3(BJ)": 1.3, "CCSD(T)": 1.42}, {"member": "ZrCl2", "ωB97M-V": 1.56, "PBE0-D3(BJ)": 1.27, "r²SCAN-D4": 1.33, "B2GP-PLYP-D3(BJ)": 1.47, "CCSD(T)": 1.58}], "agreement": {"margin": 0.05, "all methods": {"on_each_member's_sign": {"agree": 2, "disagree": 0}, "on_each_pair's_order": {"agree": 1, "disagree": 0}}, "PBE0-D3(BJ) against ωB97M-V": {"on_each_member's_sign": {"agree": 2, "disagree": 0}, "on_each_pair's_order": {"agree": 1, "disagree": 0}, "mean_difference": -0.275, "mean_absolute_difference_as_percent_of_the_mean_size": 18.9, "mean_absolute_difference_in_changes_between_members_as_percent_of_their_mean_size": 14.3}, "r²SCAN-D4 against ωB97M-V": {"on_each_member's_sign": {"agree": 2, "disagree": 0}, "on_each_pair's_order": {"agree": 1, "disagree": 0}, "mean_difference": -0.31, "mean_absolute_difference_as_percent_of_the_mean_size": 21.3, "mean_absolute_difference_in_changes_between_members_as_percent_of_their_mean_size": 76.2}, "B2GP-PLYP-D3(BJ) against ωB97M-V": {"on_each_member's_sign": {"agree": 2, "disagree": 0}, "on_each_pair's_order": {"agree": 1, "disagree": 0}, "mean_difference": -0.07, "mean_absolute_difference_as_percent_of_the_mean_size": 4.8, "mean_absolute_difference_in_changes_between_members_as_percent_of_their_mean_size": 19.0}, "CCSD(T) against ωB97M-V": {"on_each_member's_sign": {"agree": 2, "disagree": 0}, "on_each_pair's_order": {"agree": 1, "disagree": 0}, "mean_difference": 0.045, "mean_absolute_difference_as_percent_of_the_mean_size": 3.1, "mean_absolute_difference_in_changes_between_members_as_percent_of_their_mean_size": 23.8}}}, {"quantity": "the peak of the total cross section for ionisation by electrons, in Å²", "methods_and_checks": ["The binary-encounter-Bethe (BEB) model, on PySCF's Hartree–Fock orbitals with its threshold moved to DFT's ionisation energy, or on G₀W₀'s levels from ωB97X-D3(BJ). Both have core potentials beyond Ne. On 1 measured peak cross section of a transition metal's compound, BEB on Hartree–Fock's levels is off by 0.30 Å² (2.0%), but that is too few to judge."], "members": [{"member": "ZrFCl", "BEB on Hartree–Fock's levels": 8.99, "BEB on G₀W₀'s levels": 9.93}, {"member": "ZrCl2", "BEB on Hartree–Fock's levels": 11.1, "BEB on G₀W₀'s levels": 12.5}], "agreement": {"BEB on G₀W₀'s levels against BEB on Hartree–Fock's levels": {"on_each_member's_sign": {"agree": 2, "disagree": 0}, "on_each_pair's_order": {"agree": 1, "disagree": 0}, "mean_difference": 1.17, "mean_absolute_difference_as_percent_of_the_mean_size": 11.6, "mean_absolute_difference_in_changes_between_members_as_percent_of_their_mean_size": 21.8}}}, {"quantity": "the mean static electronic polarisability, in Å³", "methods_and_checks": ["ωB97M-V without its VV10 term, in PySCF, with all electrons in x2c-TZVPPall and diffuse functions. The polarisability is the electronic part alone, from the dipole in small static fields. The check that follows covers only the members that are marked as within it. On 16 measured polarisabilities (of hydrides, halides, three metallocenes and OsO4), ωB97M-V is off by a mean of 0.31 Å³ (3.6%), which passes the limit of 6% that was set beforehand, as do its trends."], "members": [{"member": "ZrFCl", "ωB97M-V": 12.8}, {"member": "ZrCl2", "ωB97M-V": 13.9}]}]}